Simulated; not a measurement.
{"film": "amorphous In–Ga–Zn oxide (In:Ga:Zn = 1:2:1)", "defect": "one H in an oxygen vacancy", "series": "Single H atoms in oxygen vacancies in amorphous In–Ga–Zn oxide (In:Ga:Zn = 1:2:1), from site to site", "method": "Plane-wave PAW DFT in our DFT code, at the one k-point (¼, ¼, ¼) and at the film's own fixed lattice. r²SCAN found the structures, with the middle of a smooth cutoff at 330 eV in the searches and then at 540 eV. HSE06, DD-PBE0 and HISS are single points at those structures, at 510 eV. DD-PBE0 has 1/ε∞ = 0.287 of exact exchange, by the film's calculated ε∞, and HISS is a double range-separated hybrid. An even number of electrons was relaxed without spin, and then tested for a lower magnetic state in r²SCAN, but in the hybrids only at saddles with a narrow gap. \"HSE06, relaxed\" is no single point, but has each structure converged again in HSE06. At each charge DFT relaxed starting structures about the site, and for a full shell that stayed there a learned potential proposed more. The lowest form at the site was taken, which needn't be the lowest in the cell. Where hops were searched, it then settled, step by step, into any lower minimum that it reaches with its electrons kept, either over less than 0.2 eV or, if that minimum is no hop away, by a way no higher than its lowest hop. Values are for the settled form unless they say otherwise. Only forms with the H on metal were searched, and a hydroxyl beside trapped electrons may lie lower. Further electrons count as the defect's if a metal within 4.2 Å of the H has a good share of them, so their trap may be a new bond beside it. Some starts at −1 moved metals or an O by 1 to 3 Å to make room for one, and how fast such a form arises is unknown. The learned potential followed up only the first round of those starts, and only where that gave a new or lower form. A formation energy has the Fermi level at the conduction edge, counts O from ½O₂ and H from ½H₂ at rest, and has Kumagai and Oba's correction for a charge's images. A level (q/q′) is the Fermi level at which those charges tie. Levels are counted from the same method's conduction edge in the perfect cell, with its atoms at rest, so a negative one is in the gap and a positive one in the band. That edge is at Γ, from a 2×2×2 mesh. Electrons that spread over more than a quarter of the atoms are the band's, and give no value. Atoms' shares and charges, lengths and harmonic wavenumbers are r²SCAN's. A free energy adds the ideal gas and three modes for each atom that comes or goes, and no other change in the film's vibrations or edges. To see whether the glass itself had relaxed, each full shell's form was undone, with any missing O put back in the best of up to 25 holes. A form one hop away wasn't, and may include such a gain. It's the end of one of the lowest few hops, and others may end lower. In, Ga and Zn count as bonded to O within 2.65, 2.35 and 2.5 Å, and to H within 2.45, 2.2 and 2.25. A bond to O is broken or made if it passes that by 0.15 Å on both sides. Coordinates are in Å from the O, the vacant site, the H or the middle of two H.", "film's_making": "The film is modelled by 8 cubic, periodic and stoichiometric cells of 171 atoms, with no surface and no hydrogen of their own. A learned potential cooled each from a melt, at 10 K/ps from 1,900 to 700 K, at no pressure. r²SCAN relaxed the cells to zero pressure, though a cube keeps a shear stress of about 1 GPa, and aged them: it put a vacancy (neutral, and +2) or a proton at each O, or a hydride beside each metal atom, relaxed, undid that and relaxed again, and kept any form that was over 0.04 eV lower with no O–O or metal–metal bond. A wider search can still find lower ones. A sputtered or ALD film isn't made so, and its structure may differ.", "known_errors": "At 34 sites r²SCAN's search was repeated with twice the effort and another seed. Of their 60 forms, 49 kept their energy within 0.05 eV. Seven came out lower, by up to 0.4 eV (about 30% of r²SCAN's gap), and four higher, by up to 0.75. Forms in five compositions were relaxed again in cells eight times as large, in r²SCAN at the lower cutoff and with no new search. Some bare vacancies then gave their electrons to the band, and fell by 0.4 to 1.5 eV (30% of r²SCAN's gap or more), so the small cell can hold forms that a film wouldn't. They were all three neutral ones whose filled level lay within 0.3 eV of the conduction edge, three of 13 from there to 0.7, and seven of nine at +1 within 0.6, but none of 13 deeper forms. With electrons kept at the defect, 39 levels moved by 0.05 eV (root mean square; 4% of that gap), and 81 formation energies by 0.06, but 20 others, in which more than five atoms move over 0.5 Å, by 0.18 (15%). At the same structures, 16 r²SCAN levels differed in VASP by 0.04 eV, and 40 formation energies by 0.07 (root mean squares; 3 and 5% of the gap). From each method's conduction edge, 29 levels lay on average 0.57 eV higher in r²SCAN than in the RPA with G₀W₀'s edge, and 0.40 higher in HSE06 (19 and 14% of G₀W₀'s gap). DD-PBE0's and HISS's differed from the RPA's by 2 and 5% of it (root mean squares), though their gaps are 17% wider. Those tests were made before starts that rearrange the film were added at −1. With about twice the starts, that form's energy then stayed within 0.05 eV at 11 of 16 sites, fell at two, by up to 0.7 eV (about half of r²SCAN's gap), and rose at three, by up to 0.5. In cells eight times as large, 20 forms with two electrons trapped beside one H were relaxed again too. Five of the nine whose filled level lay over r²SCAN's conduction edge or within 0.3 eV of it gave them to the band, but none of 11 deeper ones. With their electrons kept, their levels moved by 0.05 eV (root mean square; 3% of r²SCAN's gap). ", "lab_check": "We found no measured thermodynamic level or formation energy of this defect in an amorphous film, so those and their trends with composition are unchecked. In crystalline ZnO, r²SCAN makes H on an O site a shallow donor, as is observed. Five of hydrogen's harmonic wavenumbers in crystalline ZnO and In₂O₃ were 5.3% from measured ones in r²SCAN (root mean square, with the stretches' anharmonicity taken out), which just misses our bar of 5%. This defect's two were 8% low and 5% high. HSE06's gap of amorphous InGaZnO₄ is 21% under measured ones, and DD-PBE0's and HISS's are 8 to 9% over.", "cell": {"atoms": "In18 Ga36 Zn18 O99", "side_Å": 12.86, "film's_density_g/cm³": 5.66}, "site": "cell 1, site 136 (Ga3), an O that was chosen at random, apart from its cell's others", "that_O_in_the_perfect_film": {"its_metals_(and_how_many_O_each_has)": "Ga at 1.88 Å (5 O), Ga at 1.93 Å (5 O), Ga at 1.98 Å (5 O)", "Bader_charge_e": -1.35, "electron's_potential_energy_over_the_mean_at_O_eV": 0.25, "atoms_within_3.5_Å_xyz": "O 0.00 0.00 0.00; Ga -1.77 0.26 -0.55; Ga 1.65 0.57 0.82; Ga 0.98 -1.07 -1.35; Zn -0.85 0.02 2.37; O 2.42 -1.00 -0.10; O 0.89 1.01 2.50; O -0.39 -2.21 -1.74; O -2.52 0.09 1.37; O -1.56 0.37 -2.39; O 2.08 1.99 -0.36; O 1.38 0.33 -2.54; O -0.12 -1.76 2.45; O -2.53 2.01 -0.31; O -3.04 -1.26 -0.63; Ga 1.76 2.09 -2.18"}, "cell's_gap_eV": {"r²SCAN": 1.49, "HSE06": 2.67, "DD-PBE0": 3.74, "HISS": 3.58, "HSE06, relaxed": 2.74}, "calculated_static_permittivity_in_the_correction": 12.2, "charges": [{"charge": "+1", "starting_structures": "28", "hydrogen_is": "H on metal", "hydrogen": [{"nearest_O_Å": 2.644, "its_metals": "Ga at 1.61 Å (4 O)", "Bader_charge_e": -0.47}], "from_the_chosen_site_Å": 0.38, "film's_change": {"furthest_move": "Zn by 0.65 Å", "move_over_0.5_Å": "1 Zn and 1 Ga", "bonds_broken": "1 Zn–O", "bonds_made": "1 Ga–O and 1 Zn–O"}, "atoms_within_3.5_Å_xyz": "H 0.00 0.00 0.00; Ga -1.48 0.06 -0.63; Zn -0.58 -0.15 2.31; Ga 2.29 0.09 1.13; Ga 1.46 -1.43 -1.64; O -2.27 -0.10 1.35; O -1.31 0.20 -2.48; O -0.13 -2.25 -1.70; O 2.39 1.54 -0.29; O 1.20 0.81 2.48; O 2.63 -1.23 -0.25; O -2.32 1.80 -0.39; O 0.16 -1.93 2.25; O 1.65 0.11 -2.67; O -2.74 -1.45 -0.66; Ga 2.08 1.81 -2.11", "H's_wavenumbers_cm⁻¹": [1652, 790, 633], "formation_energy_eV": {"r²SCAN": 3.27, "HSE06": 3.32, "DD-PBE0": 3.79, "HISS": 3.89, "HSE06, relaxed": 3.36}, "of_which_the_images'_correction_in_r²SCAN_eV": 0.1, "to_add_for_a_free_energy_eV": {"for its O, against 0.2 bar of O₂": {"100 °C": -0.39}, "for its H, against 0.05 bar of H₂": {"100 °C": 0.31}, "note": "Those two gases can't be in equilibrium together. In H₂, water sets a far lower potential for O, which wasn't calculated."}}, {"charge": "0", "starting_structures": "11, of which 6 gave electrons to the conduction band", "hydrogen_is": "H on metal", "hydrogen": [{"nearest_O_Å": 2.446, "its_metals": "Ga at 1.58 Å (3 O)", "Bader_charge_e": -0.42}], "trapped_electrons": {"of_the_highest_filled_level": "Ga with 3 O has 23% (and gains 0.46 e), Zn with 3 O has 17% (and gains 0.26 e)", "closest_of_those_metals": "Ga–Zn at 2.81 Å, against 3.23 in the perfect film"}, "has_settled_at_another_O_site": {"its_metals_(and_how_many_O_each_has)": "Ga at 1.84 Å (4 O), Zn at 1.93 Å (4 O), Ga at 1.95 Å (5 O)", "Bader_charge_e": -1.31, "electron's_potential_energy_over_the_mean_at_O_eV": 0.24}, "from_the_chosen_site_Å": 1.26, "film's_change": {"furthest_move": "O by 4.08 Å", "move_over_0.5_Å": "4 O, 1 Ga and 1 Zn", "bonds_broken": "4 Ga–O and 4 Zn–O", "bonds_made": "1 In–O, 2 Ga–O and 3 Zn–O"}, "trapped_electrons'_Kohn–Sham_level_eV": {"r²SCAN": -1.06, "HSE06": -1.79, "DD-PBE0": -2.78, "HISS": -2.52, "HSE06, relaxed": -1.68}, "formation_energy_eV": {"r²SCAN": 5.89, "HSE06": 5.78, "DD-PBE0": 5.8, "HISS": 5.98, "HSE06, relaxed": 5.77}}, {"charge": "−1", "starting_structures": "66, of which 39 gave electrons to the conduction band, 4 went to another place or bonding and 1 trapped their charge elsewhere in the film", "hydrogen_is": "H on metal", "hydrogen": [{"nearest_O_Å": 2.352, "its_metals": "Ga at 1.58 Å (3 O), Ga at 1.98 Å (4 O)", "Bader_charge_e": -0.45}], "trapped_electrons": {"of_the_highest_filled_level": "Ga with 3 O has 22% (and gains 0.75 e), Zn with 3 O has 20% (and gains 0.47 e)", "closest_of_those_metals": "Ga–Zn at 2.44 Å, against 3.23 in the perfect film"}, "from_the_chosen_site_Å": 1.06, "film's_change": {"furthest_move": "O by 4.18 Å", "move_over_0.5_Å": "3 O and 2 Ga", "bonds_broken": "4 Ga–O and 2 Zn–O", "bonds_made": "1 In–O, 2 Ga–O and 3 Zn–O"}, "atoms_within_3.5_Å_xyz": "H 0.00 0.00 0.00; Ga 0.17 1.54 0.32; Ga 0.69 -0.57 -1.77; O 2.13 -0.78 -0.63; O -0.98 -1.29 -1.95; O -1.27 2.21 -0.52; O 0.05 1.75 2.15; O 1.42 2.48 -0.69; O 1.96 -0.61 2.21; Zn -1.88 0.65 2.30; O 0.76 0.96 -2.86; Ga -2.72 1.19 -1.04; Ga 1.20 -2.23 2.13", "H's_wavenumbers_cm⁻¹": [1845, 817, 719], "trapped_electrons'_Kohn–Sham_level_eV": {"r²SCAN": -0.87, "HSE06": -1.56, "DD-PBE0": -2.53, "HISS": -2.18, "HSE06, relaxed": -1.56}, "formation_energy_eV": {"r²SCAN": 5.33, "HSE06": 5.0, "DD-PBE0": 4.59, "HISS": 4.9, "HSE06, relaxed": 4.95}, "of_which_the_images'_correction_in_r²SCAN_eV": 0.1, "to_add_for_a_free_energy_eV": {"for its O, against 0.2 bar of O₂": {"100 °C": -0.39}, "for its H, against 0.05 bar of H₂": {"100 °C": 0.33}, "note": "Those two gases can't be in equilibrium together. In H₂, water sets a far lower potential for O, which wasn't calculated."}}], "level_(+1/−1)_from_the_conduction_edge_eV": {"r²SCAN": 1.03, "HSE06": 0.84, "DD-PBE0": 0.4, "HISS": 0.51, "HSE06, relaxed": 0.8}, "stable_charge_at_the_conduction_edge,_before_any_hop": {"r²SCAN": "+1", "HSE06": "+1", "DD-PBE0": "+1", "HISS": "+1", "HSE06, relaxed": "+1"}, "those_methods_agree_on_it": true, "formation_energy_of_this_site's_vacancy_with_no_H,_before_any_settling_elsewhere,_by_charge_eV": {"+2": {"r²SCAN": 3.21, "HSE06": 3.43, "DD-PBE0": 4.38, "HISS": 4.41, "HSE06, relaxed": 3.51}, "0": {"r²SCAN": 4.09, "HSE06": 3.95, "DD-PBE0": 4.02, "HISS": 4.34, "HSE06, relaxed": 3.94}}, "energy_of_filling_it_from_H₂,_for_each_H,_with_electrons_at_the_conduction_edge_eV": {"from charge 0 to +1": {"r²SCAN": -0.82, "HSE06": -0.62, "DD-PBE0": -0.23, "HISS": -0.46, "HSE06, relaxed": -0.59}, "from charge +2 to +1": {"r²SCAN": 0.06, "HSE06": -0.11, "DD-PBE0": -0.58, "HISS": -0.52, "HSE06, relaxed": -0.15}}, "note_on_the_runs": "A run of rough relaxations has up to four, with the time of all and the steps of the longest.", "run_times": ["rough r²SCAN relaxations of a search, in our DFT code, 14 runs (171 atoms): 63 to 419 s each on 8 vCPUs (AMD EPYC).", "relaxations with a learned potential, and not DFT, 2 runs (171 atoms): 5 to 8 s each on one shared H100.", "rough r²SCAN relaxations of a search, in our DFT code, 33 runs (171 atoms): 221 to 2,662 s each on 4 vCPUs (AMD EPYC, Intel Xeon).", "r²SCAN relaxation and single point, in our DFT code, 3 runs (171 atoms): 238 to 907 s each on 8 vCPUs (AMD EPYC, Intel Xeon).", "single points in HSE06, DD-PBE0, HISS, with the search for lower states, in our DFT code, 2 runs (171 atoms): 40 to 56 s each on one H200.", "HSE06 relaxation and single point, in our DFT code, 2 runs (171 atoms): 20 to 26 s each on one H200.", "r²SCAN force constants by finite differences, in our DFT code, 3 runs (171 atoms): 195 to 227 s each on 8 vCPUs (AMD EPYC).", "single points in HSE06, DD-PBE0, HISS, with the search for lower states, in our DFT code, 2 runs (171 atoms): 55 to 145 s each on one H100.", "HSE06 relaxation and single point, in our DFT code, 2 runs (171 atoms): 28 to 60 s each on one H100.", "the molecule O₂ in each method, in our DFT code (2 atoms): 88 s on one H200.", "the molecule H₂ in each method, in our DFT code (2 atoms): 43 s on one H200.", "r²SCAN relaxation and single point, in our DFT code (171 atoms): 17 s on one H200.", "single points in r²SCAN, HSE06, DD-PBE0, HISS, with the search for lower states, in our DFT code (171 atoms): 133 s on one H200.", "single points in HSE06, with the search for lower states, in our DFT code (171 atoms): 36 s on one H200."]}